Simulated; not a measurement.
{"formula": "Mg3Si2", "space_group": "P4/mbm", "property": "plasma frequency and Fermi velocity", "method": {"name": "r²SCAN", "program": "The DFT code and BoltzTraP2 26.3.1", "known_error": "In our tests on 28 metals, its plasma frequencies missed the measured ones by 13% in the median and were mostly too high, most of all in the magnets Fe and FeSn, at 1.7 and 2.6 times the measured."}, "notes": ["BoltzTraP2 interpolated the bands from 120 irreducible k-points. The sums over the Fermi surface are at 300 K, without spin–orbit coupling. The plasma frequency is Drude's, unscreened. All electrons are taken to have one mean free path λ, which isn't calculated. Correlations that make electrons heavier are left out."], "values": {"plasma_frequency_eV": 5.5, "rms_fermi_velocity_1e5_m_per_s": 9.78, "resistivity_times_mean_free_path_1e-16_ohm_m2": 16.3, "lowest_plasma_frequency_eV": 4.37, "highest_plasma_frequency_eV": 7.24, "resistivity_times_mean_free_path_along_best_axis_1e-16_ohm_m2": 9.77, "resistivity_times_mean_free_path_along_worst_axis_1e-16_ohm_m2": 24.5}, "structure": {"cell": {"a": 6.885, "c": 4.013}, "sites": [["Mg", "2a", 0, 0, 0], ["Mg", "4h", 0.1772, 0.6772, 0.5], ["Si", "4g", 0.3803, 0.8803, 0]], "relaxed_in": "r²SCAN", "starting_structure": "a calculated one from the Open Quantum Materials Database"}, "ground_state": {"method": "r²SCAN", "program": "dft", "energy_above_hull_meV_per_atom": 125, "magnetic_order": "none"}, "notes_on_the_results": {"notes": ["The plasma frequency is 4.37 eV in the ab plane and 7.24 along c, with a root mean square of 5.50. On their own k-mesh, these sums have 0.23 states per eV and atom at the Fermi level.", "The resistivity times λ is 24.5 × 10⁻¹⁶ Ω m² in the ab plane and 9.77 along c, with a harmonic mean of 16.3."]}, "run_times": {"this_property": ["r²SCAN single point with band energies (10 atoms, 224 k-points, bands at 54 k-points): 15 s on 4 vCPUs (AMD EPYC).", "r²SCAN single point with band energies, 2 runs (10 atoms, 224 k-points): 7 s (bands at 120 k-points) and 7 s (bands at 320 k-points) on 16 vCPUs (AMD EPYC).", "BoltzTraP2, band interpolation and Boltzmann transport, 2 runs (10 atoms, 6 bands): 11 s (54 irreducible k-points) and 11 s (120 irreducible k-points) on 4 vCPUs (Intel Xeon).", "Together these used 6.2 vCPU-minutes."]}}